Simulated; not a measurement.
{"formula": "Ni2ZrSb", "space_group": "P6_3/mmc", "property": "electron–phonon coupling and superconductivity", "method": {"name": "Harmonic phonons and their coupling to the electrons by linear response in r²SCAN, without spin–orbit coupling, and then the isotropic Eliashberg equations, with an assumed μ* of 0.13, the conventional value (arXiv:cond-mat/9604124), which we take at the phonons' root mean square energy", "program": "dft", "known_error": "In our tests on 39 superconductors it gave 0.3 to 5.5 times the measured transition temperature, and typically 1.3 times, on 20 its λ was typically 1.5 times the value inferred from experiment, and a few metals that hardly superconduct, or don't, got transitions of up to 12 K."}, "notes": ["The mesh of phonons stands for a supercell 13 Å wide. The electrons' smearing of 0.4 eV, with which the phonons were calculated, can hide a weak charge-density wave. For the sums over the Fermi surface, the phonons and their coupling were interpolated onto a much denser mesh.", "Spin fluctuations are left out, and if they are strong here they would lower the transition, or remove it.", "In our test, V and two compounds of Ni got three to five times their measured transitions, and other crystals that are rich in V, Cr or Ni may too.", "Our own script gets the gap at 0 K, which is Δ and not 2Δ, from the isotropic transition by Mitrović's fit, the coherence length from that gap, and the penetration depth from λ and the plasma energy, as means over directions for a crystal without defects."], "caution": "Some of these results are doubtful; see the notes after them.", "values": {"electron_phonon_coupling_lambda": 0.52, "lambda_by_the_element_that_moves": {"Ni": 0.26, "Zr": 0.13, "Sb": 0.13}, "three_lowest_branches_share_of_lambda_percent": 30, "most_strongly_coupled_share_of_the_zone_that_gives_half_of_lambda_percent": 40, "superconducting_temperature_K": 1.3, "superconducting_temperature_at_other_mu_star_K": {"0.10": 2.2, "0.16": 0.72}, "superconducting_temperature_anisotropic_K": 1.8, "superconducting_temperature_by_mcmillans_formula_K": 1.5, "superconducting_temperature_by_allen_and_dynes_formula_K": 1.5, "superconducting_gap_meV": 0.2, "gap_spread_percent": 70, "london_penetration_depth_nm": 77, "coherence_length_nm": 190, "sommerfeld_coefficient_with_phonon_enhancement_mJ_per_K2_per_mol_of_formula_units": 11, "states_of_both_spins_at_fermi_level_per_eV_per_atom": 0.77, "plasma_energy_eV": 3.2, "root_mean_square_fermi_speed_1e6_m_per_s": 0.28, "coupling_weighted_logarithmic_mean_phonon_energy_meV": 15, "coupling_weighted_root_mean_square_phonon_energy_meV": 17, "lambda_times_mean_square_phonon_energy_meV2": 150, "phonon_energy_below_which_half_of_lambda_lies_meV": 15, "highest_phonon_energy_meV": 30}, "structure": {"cell": {"a": 4.195, "c": 8.294}, "sites": [["Ni", "4f", "1/3", "2/3", 0.596], ["Zr", "2c", "1/3", "2/3", 0.25], ["Sb", "2a", 0, 0, 0]], "relaxed_in": "r²SCAN", "starting_structure": "a calculated one from the Open Quantum Materials Database"}, "ground_state": {"method": "r²SCAN", "program": "dft", "energy_above_hull_meV_per_atom": 30, "magnetic_order": "none"}, "notes_on_the_results": {"notes": ["The density of states is averaged over much less than 0.1 eV, and a mean over that range differs from it.", "The anisotropic transition temperature is from equations that let the gap vary over the Fermi surface, and follow the density of states away from the Fermi level. At a quarter of that temperature, the middle 90% of the states at the Fermi level have gaps of 0.16 to 0.34 meV, a spread of 70% of their mean.", "With an eighth of the points on the mesh for the Fermi surface, λ comes out within 1%, and the transition within 0.1 K. The density of states on the mesh for the Fermi surface is 6% above the converged one, so λ is probably about as much too high. The figure that is given for the states at the Fermi level is the converged one, and not the mesh's. There were 2 runs, in which the phonons' mesh, the k-points and the Fermi surface's mesh stood for supercells of the following widths. At 13, 38 and 101 Å, the Fermi surface wasn't well resolved, and λ was 0.52. The run at 13, 38 and 151 Å gave this result. The phonons' own mesh wasn't refined. At q = (0.5, 0, 0) and q = (0.5, 0, 0.5) in the reciprocal axes of the cell that is given, where a distortion would double the primitive cell, the phonons are merely interpolated, so an instability there could be missed."]}, "run_times": {"this_property": ["r²SCAN single point, 2 runs (8 atoms): 9 s (108 k-points) and 20 s (864 k-points) on 4 vCPUs (Intel Xeon).", "r²SCAN relaxation (8 atoms, 405 k-points, 3 steps): 19 s on 4 vCPUs (Intel Xeon).", "r²SCAN DFPT electron–phonon coupling with its ground state, Boltzmann resistivity and Eliashberg equations, 2 runs (8 atoms, 486 k-points, 18-point q-mesh): 16 min (9,216-point fine k- and q-mesh) and 19 min (31,104-point fine k- and q-mesh) on 60 vCPUs (Intel Xeon).", "Together these used 35 vCPU-hours."]}}